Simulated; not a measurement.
{"material": "amorphous Si₅₃H₄₇ at 1.778 g/cm³", "family": "covalent amorphous films", "design": {"base": "Si", "second": "H", "second_percent": 47, "third": null, "third_percent": 0, "fourth": null, "fourth_percent": 0, "packing": 87}, "nominal_atomic_percent": {"H": 47.0, "Si": 53.0}, "method": "One cell of this glass, which learned potentials quenched from the melt and DFT then relaxed. One cell's values scatter about the glass's. Springs hindered gas molecules from forming while it was hot, and where there is Si they also hinder any O from bonding to C or H. The density is an input. So fast a quench leaves far more dangling bonds than a real film has, and the composition may really crystallise or unmix. VASP then calculated the cells in r²SCAN+rVV10 at one k-point, without spin. A cell counts as relaxed if no force is over 0.15 eV/Å. A learned potential proposes how the ions follow a strain or a field, and directions in which it slides are pinned. That can leave one cell's modulus a fifth too high. The moduli are Voigt's averages, an upper bound. Neighbours are counted within 0.4 Å of the sum of their covalent radii but not across four-membered rings, and their means are over the atoms other than hydrogen. The mean bond length averages each kind of bond's median, and leaves out bonds to hydrogen. The formation energy is from the elements' crystals and molecules, whose runs had their own cutoff and k-meshes, with no correction. The electrons' responses are plain r²SCAN's. The spectrum is of independent electrons on a finer mesh, with the empty bands raised by HSE06's shift. The index is at 633 nm, from ε∞ in a finite field, with that spectrum's dispersion. A defect's absorption can pull a cell's index below √ε∞.", "check_against_measurements": {"summary": "Against measurements on deposited films, at their measured densities, this method's mean error, and its root-mean-square error in a change, were: Young's modulus 15% high and 31% (9 cases, and 4 with no value); index 31% high and 76% (10 cases, and 7 with no value); dielectric constant κ 4% low and 23% (13 cases, and 1 with no value). Over amorphous materials of all sorts, they were 1% high and 2% for 50 bond lengths, and 1% high and 13% for 53 coordination numbers. The index did no better than predicting no change. No formation energy or thermal conductivity was compared.", "properties": {"Young's modulus": {"bar": "missed, with an error in a change of 31%, against a bar of 22% and 143% for predicting no change", "least_change_taken_as_resolved": "37%"}, "dielectric constant κ": {"bar": "missed, with an error in a change of 23%, against a bar of 15% and 40% for predicting no change", "least_change_taken_as_resolved": "27%"}, "mean bond length": {"bar": "missed, with an error in a change of 2.7% among films, against a bar of 2% and 22% for predicting no change", "least_change_taken_as_resolved": "4%"}, "mean coordination number": {"bar": "missed, with an error in a change of 13% (15% among films), against a bar of 10% and 69% for predicting no change", "least_change_taken_as_resolved": "17%"}}, "failed": {"refractive index": "an error in a change of 76%, against a bar of 3.5% and 18% for predicting no change"}}, "atoms_in_the_cell": {"H": 70, "Si": 79}, "density_g_per_cm3": 1.778, "youngs_modulus_gpa": 42.324, "mean_coordination": 4.0, "mean_bond_length_angstrom": 2.33, "formation_energy_ev_per_atom": 0.177, "pressure_gpa": 2.242, "static_dielectric_constant": 8.368, "refractive_index": 2.938, "bulk_modulus_gpa": 30.876, "shear_modulus_gpa": 16.643, "electronic_dielectric_constant": 7.037, "hse06_gap_between_levels_at_gamma_ev": 1.223, "failures": [], "structure_from_the_learned_potential": {"cubic_cell_side_angstrom": 12.883, "positions_angstrom": {"H": [[6.775, 5.677, 7.198], [6.857, 2.412, 9.121], [10.732, 9.22, 6.863], [8.886, 9.326, 7.416], [4.135, 10.457, 5.284], [5.37, 1.132, 1.788], [12.732, 11.097, 6.588], [6.616, 2.593, 12.749], [11.475, 10.964, 4.147], [4.176, 8.38, 3.675], [8.573, 10.979, 0.081], [7.406, 12.4, 2.713], [8.202, 8.005, 0.643], [2.094, 4.417, 3.098], [0.229, 3.217, 0.424], [12.625, 0.111, 0.608], [11.944, 0.593, 11.057], [4.031, 12.09, 2.175], [3.676, 0.296, 12.627], [1.901, 3.818, 11.889], [9.53, 8.032, 11.929], [7.175, 0.98, 11.576], [0.473, 6.996, 3.329], [9.993, 10.584, 9.626], [0.425, 10.403, 3.202], [3.798, 5.99, 3.173], [8.684, 3.005, 9.002], [6.136, 10.873, 5.15], [0.429, 2.935, 8.144], [12.066, 8.943, 3.791], [1.668, 11.313, 12.813], [1.602, 1.2, 0.395], [8.922, 10.889, 3.093], [9.643, 8.851, 4.046], [1.976, 5.581, 4.818], [11.106, 11.555, 1.76], [8.363, 11.168, 6.017], [8.511, 12.36, 9.061], [2.746, 10.306, 2.68], [1.397, 2.192, 2.566], [12.798, 1.062, 6.901], [0.535, 5.386, 8.623], [9.693, 1.301, 10.348], [5.172, 10.607, 2.026], [6.286, 3.332, 2.192], [1.059, 5.296, 1.334], [6.037, 5.471, 2.397], [5.801, 6.427, 12.696], [11.576, 1.677, 8.886], [2.68, 8.19, 8.856], [12.807, 7.776, 1.192], [11.277, 1.38, 2.785], [7.731, 1.564, 7.418], [6.965, 0.103, 4.826], [8.898, 1.168, 12.151], [11.143, 11.55, 12.249], [11.886, 3.499, 3.698], [2.172, 8.49, 4.366], [1.396, 12.171, 1.961], [2.335, 6.576, 0.5], [10.004, 7.118, 2.231], [11.056, 8.9, 0.058], [3.011, 4.797, 0.369], [0.672, 8.302, 9.875], [0.09, 1.823, 4.684], [8.658, 6.097, 1.001], [11.099, 2.905, 11.596], [11.322, 5.255, 5.121], [1.324, 0.853, 11.661], [1.827, 0.349, 7.828]], "Si": [[5.878, 0.772, 5.586], [11.296, 4.46, 6.367], [8.356, 5.983, 4.57], [5.524, 2.419, 8.467], [12.729, 4.564, 0.925], [10.403, 6.329, 3.437], [11.221, 4.287, 2.628], [0.168, 7.453, 6.36], [2.731, 7.181, 12.091], [0.519, 5.279, 7.133], [2.342, 1.865, 1.469], [2.178, 8.477, 5.859], [10.936, 7.187, 9.301], [7.538, 8.797, 7.124], [2.086, 12.386, 5.061], [11.269, 12.419, 0.564], [4.082, 0.67, 2.365], [4.186, 0.27, 11.226], [9.226, 5.147, 0.02], [10.572, 11.536, 8.634], [0.391, 0.973, 10.525], [5.419, 3.348, 12.306], [11.435, 5.708, 12.255], [12.692, 10.846, 8.063], [3.8, 1.056, 4.619], [6.314, 9.986, 8.696], [5.759, 9.741, 0.977], [3.728, 3.659, 0.974], [5.238, 7.819, 4.552], [9.138, 1.228, 7.119], [9.478, 3.316, 1.431], [0.082, 0.581, 5.511], [7.038, 12.139, 9.079], [9.536, 11.895, 6.568], [8.064, 5.512, 10.922], [7.95, 3.728, 4.925], [3.7, 5.81, 10.463], [10.316, 0.911, 9.068], [10.196, 1.027, 3.754], [9.33, 4.261, 9.444], [12.13, 7.896, 12.754], [5.439, 0.182, 7.742], [3.578, 4.523, 3.11], [4.262, 2.461, 10.465], [0.945, 8.479, 11.321], [5.209, 8.576, 10.377], [7.374, 8.33, 1.824], [6.634, 6.596, 3.161], [3.949, 7.399, 8.783], [3.038, 11.55, 10.052], [6.763, 9.531, 5.081], [8.236, 0.726, 2.463], [6.432, 12.633, 11.242], [11.786, 8.71, 7.798], [7.357, 9.143, 10.683], [3.923, 7.024, 6.414], [5.804, 5.488, 11.532], [11.355, 4.022, 10.62], [8.459, 9.54, 3.48], [9.063, 7.613, 10.582], [4.085, 9.064, 12.37], [1.647, 11.221, 3.067], [1.269, 12.424, 8.946], [3.939, 3.38, 5.11], [7.215, 10.776, 12.376], [7.941, 6.529, 6.801], [4.258, 11.077, 8.171], [12.252, 7.525, 4.182], [11.115, 12.172, 4.927], [2.224, 10.35, 11.825], [7.579, 2.904, 2.779], [6.021, 3.062, 6.148], [3.016, 10.609, 6.255], [0.415, 3.112, 9.62], [2.601, 5.06, 6.068], [9.557, 1.127, 0.589], [9.906, 5.737, 7.788], [9.954, 2.65, 5.515], [2.418, 3.849, 10.498]]}}, "structure_relaxed_by_dft": {"cubic_cell_side_angstrom": 12.883, "positions_angstrom": {"H": [[6.788, 5.705, 7.15], [6.894, 2.4, 9.174], [10.749, 9.327, 6.724], [8.91, 9.343, 7.489], [4.178, 10.46, 5.315], [5.4, 1.096, 1.807], [12.717, 11.242, 6.637], [6.608, 2.579, 12.748], [11.464, 10.893, 4.189], [4.21, 8.417, 3.666], [8.605, 10.941, 12.873], [7.373, 12.359, 2.772], [8.228, 7.996, 0.604], [2.075, 4.363, 3.114], [0.251, 3.195, 0.384], [12.643, 0.189, 0.698], [11.963, 0.646, 11.138], [4.042, 12.053, 2.217], [3.717, 0.331, 12.65], [1.944, 3.777, 11.917], [9.509, 8.147, 11.822], [7.18, 0.987, 11.501], [0.513, 6.898, 3.307], [9.96, 10.559, 9.691], [0.466, 10.321, 3.297], [3.783, 5.987, 3.184], [8.721, 3.042, 9.016], [6.168, 10.879, 5.123], [0.356, 2.977, 8.164], [12.109, 8.893, 3.667], [1.628, 11.385, 12.821], [1.63, 1.172, 0.377], [8.982, 10.877, 3.068], [9.651, 8.785, 4.008], [1.968, 5.637, 4.782], [11.18, 11.49, 1.776], [8.351, 11.195, 6.115], [8.479, 12.385, 9.021], [2.782, 10.299, 2.695], [1.409, 2.153, 2.564], [12.752, 1.109, 6.864], [0.574, 5.415, 8.586], [9.589, 1.319, 10.434], [5.253, 10.624, 2.047], [6.272, 3.313, 2.22], [1.061, 5.275, 1.359], [6.036, 5.474, 2.352], [5.806, 6.461, 12.688], [11.505, 1.687, 8.999], [2.626, 8.174, 8.813], [12.811, 7.845, 1.196], [11.237, 1.353, 2.799], [7.707, 1.547, 7.35], [6.968, 0.107, 4.853], [8.858, 0.996, 12.195], [11.278, 11.566, 12.26], [11.761, 3.441, 3.758], [2.204, 8.503, 4.338], [1.345, 12.129, 2.005], [2.374, 6.576, 0.474], [10.036, 7.087, 2.157], [11.039, 8.927, 0.022], [3.005, 4.79, 0.385], [0.664, 8.417, 9.865], [0.117, 1.756, 4.586], [8.537, 6.008, 1.076], [11.058, 2.961, 11.597], [11.32, 5.288, 5.095], [1.397, 0.917, 11.635], [1.787, 0.368, 7.834]], "Si": [[5.876, 0.787, 5.597], [11.291, 4.485, 6.343], [8.38, 5.969, 4.517], [5.571, 2.42, 8.481], [12.741, 4.515, 0.957], [10.421, 6.292, 3.367], [11.204, 4.209, 2.619], [0.159, 7.488, 6.306], [2.745, 7.209, 12.066], [0.508, 5.314, 7.099], [2.364, 1.837, 1.464], [2.197, 8.466, 5.83], [11.038, 7.205, 9.258], [7.593, 8.795, 7.095], [2.089, 12.376, 5.087], [11.325, 12.405, 0.61], [4.1, 0.64, 2.371], [4.188, 0.29, 11.233], [9.182, 5.143, 0.06], [10.54, 11.539, 8.722], [0.389, 1.034, 10.554], [5.422, 3.36, 12.306], [11.411, 5.7, 12.36], [12.652, 10.866, 8.088], [3.794, 1.058, 4.628], [6.293, 9.93, 8.648], [5.775, 9.751, 0.967], [3.733, 3.651, 0.982], [5.262, 7.824, 4.541], [9.141, 1.237, 7.169], [9.448, 3.257, 1.401], [0.06, 0.566, 5.492], [7.018, 12.092, 9.052], [9.555, 11.899, 6.628], [8.081, 5.557, 10.929], [7.965, 3.717, 4.931], [3.707, 5.808, 10.445], [10.236, 0.918, 9.169], [10.177, 0.991, 3.792], [9.343, 4.318, 9.434], [12.107, 7.905, 12.761], [5.441, 0.184, 7.749], [3.559, 4.517, 3.111], [4.268, 2.48, 10.449], [0.931, 8.498, 11.321], [5.134, 8.575, 10.367], [7.393, 8.322, 1.787], [6.637, 6.588, 3.131], [3.902, 7.382, 8.747], [2.989, 11.59, 10.078], [6.803, 9.536, 5.058], [8.211, 0.678, 2.512], [6.432, 12.626, 11.215], [11.739, 8.753, 7.703], [7.297, 9.076, 10.675], [3.945, 7.004, 6.389], [5.82, 5.503, 11.532], [11.343, 4.109, 10.655], [8.493, 9.528, 3.442], [9.104, 7.65, 10.469], [4.057, 9.128, 12.383], [1.654, 11.179, 3.103], [1.221, 12.461, 8.967], [3.941, 3.39, 5.12], [7.219, 10.759, 12.336], [7.975, 6.529, 6.745], [4.232, 11.073, 8.222], [12.277, 7.484, 4.108], [11.104, 12.119, 4.94], [2.174, 10.391, 11.854], [7.568, 2.867, 2.793], [6.027, 3.082, 6.161], [3.033, 10.593, 6.269], [0.38, 3.171, 9.638], [2.583, 5.074, 6.029], [9.532, 1.033, 0.626], [9.929, 5.779, 7.768], [9.973, 2.635, 5.546], [2.406, 3.849, 10.507]]}}, "run_times": ["melt and quenches on learned NEPs in LAMMPS, and an anneal on PET-MAD-S 1.6, 6 runs (149 atoms): 4,325 to 11,010 s each on 4 vCPUs (AMD EPYC, Intel Xeon).", "r²SCAN+rVV10 relaxation in VASP, 6 runs (149 atoms): 244 to 757 s each on 16 vCPUs (AMD EPYC, Intel Xeon).", "r²SCAN response to a field in VASP, 4 runs (149 atoms): 1,139 to 1,636 s each on 16 vCPUs (AMD EPYC).", "r²SCAN+rVV10 force constants in VASP, 4 runs (149 atoms): 489 to 907 s each on 16 vCPUs (AMD EPYC).", "r²SCAN+rVV10 elastic constants in VASP, 6 runs (149 atoms): 583 to 928 s each on 16 vCPUs (AMD EPYC, Intel Xeon).", "HSE06 levels in VASP, 4 runs (149 atoms): 64 to 101 s each on 16 vCPUs (AMD EPYC, Intel Xeon).", "r²SCAN optical spectrum in VASP, 4 runs (149 atoms): 318 to 424 s each on 16 vCPUs (AMD EPYC, Intel Xeon)."]}